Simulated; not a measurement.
{"formula": "RbCa(CO3)F", "space_group": "P-62m", "property": "band gap under pressure", "method": {"name": "r²SCAN, from cells of slightly less and more volume with the shape and atoms relaxed, at 0 K", "program": "dft", "known_error": "In our tests of r²SCAN on nine mostly stiff crystals without moments, the gap's dE/d ln V was on average 1.0 eV from the measured one and its dE/dP 7 meV per GPa, though a soft crystal's error per GPa can be many times that."}, "notes": ["The remaining notes are on the crystal's structure and ground state.", "The gap in r²SCAN is typically 20 to 30% too narrow, by our tests."], "values": {"gap_slope_with_pressure_meV_per_GPa": 60.2, "gap_slope_with_log_volume_eV": -3.32, "least_direct_gap_slope_with_log_volume_eV": -3.32, "hydrostatic_bulk_modulus_GPa": 55.1}, "structure": {"cell": {"a": 9.163, "c": 4.433}, "sites": [["Rb", "3f", 0.2812, 0, 0], ["Ca", "3g", 0.6125, 0, 0.5], ["C", "1b", 0, 0, 0.5], ["C", "2d", "1/3", "2/3", 0.5], ["O", "3g", 0.8599, 0, 0.5], ["O", "6k", 0.2054, 0.516, 0.5], ["F", "3f", 0.6157, 0, 0]], "relaxed_in": "r²SCAN", "starting_structure": "a measured one from the Crystallography Open Database"}, "ground_state": {"method": "r²SCAN", "program": "dft", "energy_above_hull_meV_per_atom": 0, "band_gap_eV": 5.01, "magnetic_order": "none"}, "notes_on_the_results": {"notes": ["With 2% less and more volume (steps of 0.02 in ln V), and the shape and atoms relaxed, the pressure changes by +1.16 and −1.05 GPa, which is a bulk modulus of 55.1 GPa. Each 1% of volume changes a by 0.31% and c by 0.38%.", "The r²SCAN gap changes by +65 meV when squeezed and by −68 meV when stretched, so dE/d ln V is −3.32 eV and dE/dP is 60.2 meV per GPa.", "The gap stays direct, so the least direct gap has nearly the same slope."]}, "run_times": {"this_property": ["r²SCAN relaxation in a fixed cell, 5 runs (21 atoms, 144 k-points): from 14 s (3 steps) to 21 s (4 steps) on 16 vCPUs (AMD EPYC), summing to 87 s.", "r²SCAN single point with band energies, 3 runs (21 atoms, bands at 32 k-points): from 10 s (45 k-points) to 16 s (54 k-points) on 16 vCPUs (AMD EPYC), summing to 37 s.", "Together these used 33 vCPU-minutes."]}}